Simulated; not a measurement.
{"formula": "K2MnTe2", "space_group": "Ibam", "property": "refractive index and optical absorption", "method": {"name": "r²SCAN+rVV10 by independent particles, moved to HSE06's gap, without excitons, local fields, phonons or spin–orbit coupling", "program": "dft", "known_error": "We have no test on magnets, and in our tests on 54 other crystals with direct gaps over 1.2 eV, it missed the refractive index measured below the gap by 3% on average."}, "notes": ["In a magnet one shift for all transitions is crude, and those within an ion's own shell, which colour many such crystals, are missing. If p, d or f levels of Te form a band edge, spin–orbit coupling mixes them, which can brighten a weak or forbidden transition, though not one that parity forbids.", "Spin–orbit coupling, which is left out, narrows the band gap by an estimated 0.15 eV, and may move the onsets by as much.", "The onsets share the error of HSE06's gap. In our tests on eight chalcogenides of divalent manganese, HSE06 missed the measured gap by 0.3 eV on average, and was about 1 eV too narrow in the one oxide.", "Coordinates of k are in the reciprocal axes of the conventional cell.", "The remaining notes are on the crystal's structure and ground state.", "Without a U, the gap in r²SCAN+rVV10 of a compound with moments on an open d shell can be several times too narrow.", "With spin–orbit coupling a gap in r²SCAN+rVV10 is usually too narrow, so it needn't be nearer the real one than the gap without.", "r²SCAN+rVV10 can choose the wrong magnetic order, or give one to a crystal that really has none."], "structure": {"cell": {"a": 7.399, "b": 14.101, "c": 6.797}, "sites": [["K", "8j", 0.1757, 0.357, 0], ["Mn", "4a", 0, 0, 0.25], ["Te", "8j", 0.201, 0.1089, 0]], "relaxed_in": "r²SCAN+rVV10", "starting_structure": "a measured one from the Crystallography Open Database"}, "values": {"refractive_index_at_long_wavelengths": 2.14, "electronic_permittivity": 4.57, "refractive_index_at_589_nm": 2.28, "refractive_index_at_589_nm_by_polarisation": {"along a": 2.23, "along b": 2.24, "along c": 2.37}, "birefringence_at_long_wavelengths": 0.103, "birefringence_at_589_nm": 0.139, "abbe_number": 10, "onset_of_direct_absorption_at_1_per_μm_eV": 3.43, "onset_above_band_gap_eV": 0.12, "onset_of_direct_absorption_at_10_per_μm_eV": 3.51, "direct_absorption_at_589_nm_per_μm": 0, "efficiency_of_an_ideal_solar_cell_0.5_μm_thick_by_direct_absorption_percent": 1.5}, "ground_state": {"method": "r²SCAN+rVV10", "program": "dft", "energy_above_hull_meV_per_atom": 0, "magnetic_order": "antiferromagnetic"}, "notes_on_the_results": {"notes": ["Every transition is moved up by 0.70 eV, which makes the least direct gap 3.43 eV, as in HSE06. The band gap in HSE06 is 3.30 eV, and without phonons nothing is absorbed between the two.", "The transition across r²SCAN+rVV10's least direct gap, at a point near k = (0, 0, 0.44), is weak: its Kane energy 2|p|²/m is 0.22 eV, as a mean over polarisations (0.21 along a, 0.45 along b and 0.00 along c). The first transition at that point whose mean Kane energy is 1 eV or more lies 1.08 eV higher. But absorption is strong just above that gap, so the transition across the least direct gap doesn't describe the edge.", "The polarisations' onsets lie close together: their spread, from where one reaches 1 per μm to where all do, is 0.01 eV.", "Up to 10 eV, the mean ε₂, smoothed, has peaks of 5.7 at 3.8 eV and 7.1 at 6.0 eV."]}, "run_times": {"this_property": ["HSE06 single point with band energies (10 atoms, 3×3×3 k-mesh, bands at 7 k-points, spin-polarised): 99 s on 16 vCPUs (AMD EPYC).", "r²SCAN+rVV10 single point with independent-particle optics, 2 runs (10 atoms, 135 k-points, spin-polarised): 52 s (1 k-point for the optics, 35 empty bands) and 5.6 min (71 empty bands) on 16 vCPUs (AMD EPYC).", "Together these used 2.2 vCPU-hours."]}}